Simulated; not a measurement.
{"formula": "CoGa3", "space_group": "P4_2/mnm", "property": "surface energy and work function", "of": {"face": "(1 0 0)", "terminations": ["2 Ga, with CoGa2 at 0.95 Å beneath it as cut", "CoGa2, with CoGa2 at 1.19 Å beneath it as cut"]}, "method": {"name": "r²SCAN on a slab", "program": "dft", "known_error": "In our r²SCAN tests, work functions were 0.2 eV too low on average and up to 0.7 (37 faces of 16 crystals), and five elements' mean surface energies within 21% of measurement; compounds' are untested."}, "notes": ["The slab has no spin, so any moment that Co would take up at the face is left out.", "The surface stress is rough: in our test on one face of a metal, it went from 0.8 to 1.9 N/m with the mesh and the thickness.", "The cut breaks 25.3 Ga–Ga (2.66 to 2.87 Å), 15.2 Co–Ga (2.33 to 2.46 Å) and 2.5 Co–Co (2.73 Å) bonds per nm², for the two new faces together.", "The slab's two sides differ, so its energy and stress are their means, and any pair of numbers is in the order of the terminations.", "The slab is bare and stoichiometric. A learned potential (PET-OMat) chose its cut and starting positions, from which r²SCAN relaxed it, with its middle held. A reconstruction may have been missed, and no other thickness was tried."], "values": {"mean_surface_energy_J_per_m2": 1.33, "work_function_eV": [4.71, 4.17], "mean_tensile_surface_stress_averaged_over_directions_N_per_m": 1.7, "outer_atoms_move_out_from_slab_middle_A": [{"Ga": {"least": 0.12, "greatest": 0.42}}, {"Co": -0.1, "Ga": -0.05}]}, "structure": {"cell": {"a": 6.179, "c": 6.404}, "sites": [["Co", "4f", 0.1561, 0.1561, 0], ["Ga", "4c", 0, 0.5, 0], ["Ga", "8j", 0.3481, 0.3481, 0.2578]], "relaxed_in": "r²SCAN", "starting_structure": "a measured one from the Crystallography Open Database", "slab": {"atoms": 32, "thickness_A": 12.4, "surface_cell": {"a": 6.18, "b": 6.4, "gamma": 90.0}}}, "ground_state": {"method": "r²SCAN", "program": "dft", "energy_above_hull_meV_per_atom": 0, "magnetic_order": "none"}, "notes_on_the_results": {"notes": ["Another cut of this face gives 1.29 J/m²."]}, "run_times": {"this_property": ["The learned potential PET-OMat, first guess at the structure, which DFT may not use (16 atoms): 8 s on 4 vCPUs (Intel Xeon).", "The learned potential PET-OMat, screening and relaxations of candidate slabs, 3 runs (at most 112 atoms): from 71 s (1 face) to 6.8 min (13 faces) on 16 vCPUs, summing to 9.9 min.", "r²SCAN relaxation in a fixed cell, 6 runs (cell with vacuum): from 54 s (32 atoms, 36 k-points, 6 steps) to 3.1 min (64 atoms, 25 k-points, 6 steps) on 16 vCPUs, summing to 12 min.", "r²SCAN single point, 12 runs: from 17 s (16 atoms, 891 k-points) to 3.0 min (64 atoms, 49 k-points, cell with vacuum) on 16 vCPUs, summing to 17 min.", "Together these used 10 vCPU-hours.", "These runs were for 6 cuts of its faces together."]}}